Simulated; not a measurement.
{"formula": "Nd5As2O10Cl", "space_group": "C2/m", "property": "refractive index and optical absorption", "method": {"name": "r²SCAN by independent particles, moved to HSE06's gap, without excitons, local fields, phonons or spin–orbit coupling", "program": "our DFT code"}, "notes": ["The 4f electrons of Nd are held in the core, so every transition from or to them is missing, and the real crystal can absorb light below these onsets.", "The remaining notes are on the crystal's structure and ground state.", "Nd is calculated as trivalent, with its 4f electrons held in the core, so their moment and levels are left out. Its PAW file is pslibrary's, regenerated with an added f projector that was set by agreement with VASP.", "The gap in r²SCAN is usually too narrow, but the 4f levels that are left out, above all Pr's and Tb's, can really lie inside a wide gap, and make the real one narrower still."], "structure": {"cell": {"a": 12.483, "b": 5.695, "c": 9.069, "beta": 116.65}, "sites": [["Nd", "2a", 0, 0, 0], ["Nd", "4i", 0.2525, 0, 0.8703], ["Nd", "4i", 0.5015, 0, 0.2936], ["As", "4i", 0.2159, 0, 0.3911], ["O", "4i", 0.3587, 0, 0.3962], ["O", "8j", 0.1199, 0.2536, 0.9153], ["O", "8j", 0.1424, 0.2333, 0.2474], ["Cl", "2c", 0, 0, 0.5]], "relaxed_in": "r²SCAN", "starting_structure": "a calculated one from the Materials Project"}, "values": {"refractive_index_at_long_wavelengths": 1.99, "electronic_permittivity": 3.98, "refractive_index_at_589_nm": 2.04, "refractive_index_at_589_nm_by_polarisation": {"at 7° from c": 1.99, "along b": 2.05, "nearly perpendicular to the bc plane": 2.07}, "birefringence_at_long_wavelengths": 0.075, "birefringence_at_589_nm": 0.081, "abbe_number": 34, "onset_of_direct_absorption_at_1_per_μm_eV": 4.58, "onset_above_band_gap_eV": 0.11, "onset_of_direct_absorption_at_10_per_μm_eV": 4.93, "direct_absorption_at_589_nm_per_μm": 0, "efficiency_of_an_ideal_solar_cell_0.5_μm_thick_by_direct_absorption_percent": 0.0}, "ground_state": {"method": "r²SCAN", "program": "our DFT code", "energy_above_hull_meV_per_atom": 0, "magnetic_order_without_4f_moments": "none"}, "notes_on_the_results": {"notes": ["Every transition is moved up by 0.80 eV, which makes the least direct gap 4.50 eV, as in HSE06. The band gap in HSE06 is 4.47 eV, and without phonons nothing is absorbed between the two.", "The transition across r²SCAN's least direct gap, at Γ, is weak: its Kane energy 2|p|²/m is 0.64 eV, as a mean over polarisations. The first transition at that point whose mean Kane energy is 1 eV or more lies 1.20 eV higher.", "Some polarisation reaches 1 per μm at 4.51 eV, and at 4.85 eV all of them do, a spread of 0.33 eV. The first polarisation lies at 3° from c and the last at 16° from a, 76° apart.", "Up to 12 eV, the mean ε₂, smoothed, has peaks of 1.3 at 5.2 eV and 6.4 at 9.4 eV.", "The onsets share the error of HSE06's gap. In our tests on crystals other than halides to which it gave 4 to 6 eV, HSE06 missed 14 measured band gaps by 0.4 eV on average, nearly always too narrow, and 28 edges of absorption by as much, either way."], "on_the_method": {"known_error": "We have no test with 4f electrons held in the core, and in our tests on 54 other crystals with direct gaps over 1.2 eV, it missed the refractive index measured below the gap by 3% on average."}}, "run_times": {"this_property": ["Our DFT code, HSE06 single point with band energies (18 atoms, 24 k-points, bands at 4 k-points): 1.9 min on 16 vCPUs (AMD EPYC).", "Our DFT code, r²SCAN single point with independent-particle optics, 2 runs (18 atoms, 60 k-points): 23 s (1 k-point for the optics, 59 empty bands) and 7.5 min (85 empty bands) on 4 vCPUs (AMD EPYC).", "Together these used 63 vCPU-minutes."]}}